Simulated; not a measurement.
{"formula": "TiCo4Ga", "space_group": "F-43m", "property": "magnetocrystalline anisotropy and orbital moments", "method": {"name": "r²SCAN with spin–orbit coupling, by second variation with a local stand-in for r²SCAN's exchange–correlation kernel in the spins' response", "program": "dft", "known_error": "We haven't tested its orbital moments against measurements."}, "notes": ["Orbital moments are means over a site's atoms, within atomic spheres, in second variation, and positive where parallel to the atom's spin.", "The finest k-mesh has 512 points, with 53 empty bands and a smearing of 0.1 eV.", "The remaining notes are on the crystal's structure and ground state.", "r²SCAN puts the magnetic metals Cr, Fe and Co too low in energy beside many of their compounds, so one that has been made can seem unstable, most of all where that element is among its competing phases.", "r²SCAN can give a metal moments that are too large, or that the real one lacks, and can choose the wrong order."], "values": {"anisotropy_constant_MJ_per_m3": null, "spin_magnetisation_T": 0.94, "orbital_moments_μB": {"spins along a": {"Ti": -0.021, "Co": 0.073}}}, "structure": {"cell": {"a": 6.665}, "sites": [["Ti", "4a", 0, 0, 0], ["Co", "16e", 0.6253, 0.6253, 0.6253], ["Ga", "4c", 0.25, 0.25, 0.25]], "relaxed_in": "r²SCAN", "starting_structure": "a calculated one from the Alexandria database"}, "ground_state": {"method": "r²SCAN", "program": "dft", "energy_above_hull_meV_per_atom": 178, "magnetic_order": "ferrimagnetic"}, "notes_on_the_results": {"notes": ["Spin–orbit coupling is added to the collinear state by second variation. In r²SCAN the spin moments within atomic spheres are Ti −0.68, Co 1.80 μB.", "The crystal and its order are cubic, so to second order in the coupling no direction is favoured. The fourth-order constant that is left isn't calculated. In a metal it is usually some hundredths of a MJ/m³, but can be much more where an atom has a large orbital moment."]}, "run_times": {"this_property": ["r²SCAN single point with force-theorem magnetic anisotropy (6 atoms, 8×8×8 k-mesh, spin-polarised): 60 s on 4 vCPUs (Intel Xeon)."]}}